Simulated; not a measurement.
{"formula": "Zr5Ge2Sb", "space_group": "I4/mcm", "property": "Bader charges", "method": {"name": "r²SCAN, with Bader's analysis of the density", "program": "our DFT code", "known_error": "In our tests on over 100 crystals, our DFT code's and VASP's mean charges of an element differed by 0.01 e in the median, and by about 0.3 e at most, in perchlorates, where our DFT code's match a calculation with all the electrons."}, "notes": ["A Bader charge is not an oxidation state: in a salt it's usually smaller, and in an alloy it also counts how the atoms share the space.", "Our own script averages the atoms' charges, and gives any maximum of the density on a bond between two like atoms of a non-metal or metalloid to those atoms.", "Electrons between the atoms, as in an electride, count as an atom's unless the density has a maximum there.", "The values leave out spin–orbit coupling."], "structure": {"cell": {"a": 7.156, "c": 12.89}, "sites": [["Zr", "4c", 0, 0, 0], ["Zr", "16l", 0.1608, 0.6608, 0.1458], ["Ge", "8h", 0.3627, 0.8627, 0], ["Sb", "4a", 0, 0, 0.25]], "relaxed_in": "r²SCAN", "starting_structure": "a calculated one from the Alexandria database"}, "values": {"mean_charges_e": {"Zr": 1.06, "Ge": -1.7, "Sb": -1.88}, "mean_basin_volumes_Å3": {"Zr": 17.5, "Ge": 23.1, "Sb": 31.1}}, "ground_state": {"method": "r²SCAN", "program": "our DFT code", "energy_above_hull_meV_per_atom": 0, "magnetic_order": "none"}, "run_times": {"this_property": ["Our DFT code, r²SCAN single point with Bader charges (16 atoms, 288 k-points): 41 s on 4 vCPUs (AMD EPYC)."]}}